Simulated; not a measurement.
{"material": "amorphous Ti₂Y₂O₇ on GaN", "family": "amorphous insulators on GaN and silicon carbide", "design": {"channel": "GaN", "host": "Y", "guest": "Ti", "share": 0.5, "nitrogen": 0}, "what": "one cell of amorphous Ti₂Y₂O₇", "formula": "Ti18Y18O63", "method": "Quenched from the melt with the learned potential PET-MAD, which also gave the vibrations, and relaxed with its cell in r²SCAN (our DFT code). The gap with vibrations is from one snapshot, so its difference from the gap at rest is noisy. A gap is at Γ. It passes over one filled level for every 20 anions, and up to as many empty ones that are spread over fewer than ten atoms. The optical permittivity is from r²SCAN in VASP.", "check_against_measurements": {"summary": "Barriers for holes were compared with 18 photoemission values from three groups, mostly of simple oxides on GaN. A change of insulator within one group's values was 0.63 eV off, against 1.03 eV for predicting no change, but among the metal oxides alone it was hardly better than predicting no change. Barriers for electrons failed the same check (1.6 eV off, no better than no change), and oxynitrides, the interface's own dipole and the other properties are unchecked.", "properties": {"barrier for holes": {"bar": "missed, with an error in a change of 0.63 eV, where 0.5 was allowed and predicting no change gives 1.03", "least_change_taken_as_resolved": "0.65 eV"}}, "failed": {"barrier for electrons": "an error in a change of 1.63 eV, against a bar of 0.50 and 1.60 for predicting no change"}}, "known_limit": "Against 12 measured cases on GaN and SiC, ten of this method's conduction edges were within about 0.8 eV, as often high as low. MgO's was about 3 eV too low, and that of an oxide of Al and Ti 1.5 eV too high. So a change in the barrier for electrons between insulators was no better than predicting none.", "caveats": ["By our own rule, a cell is partly crystallised if its cations' strongest Bragg peak is over half a perfect crystal's. Glassy ones have 0.15 to 0.4 of it, and some lie between.", "The hybrid's gaps of these glasses can miss those of real films by about 2 eV either way. Silica's is 9.9 eV against a measured 8.9 (Afanas'ev and Stesmans, 2000), and MgO's barriers on GaN are 2.3 eV for holes and 0.1 for electrons, against a measured 1.2 and 2.8 (Supardan and colleagues, 2019)."], "quench_ps": 13.8, "partly_crystallised": false, "density_g_cm3": 4.357, "optical_permittivity_zz": 4.173, "gap_ev": {"r2scan": 3.567, "hse06": 4.796, "dielectric_dependent_pbe0": 5.466, "dielectric_dependent_pbe0_with_vibrations": 5.253}, "cations": {"Ti": {"anions_around": 5.389, "median_bond_angstrom": 1.904}, "Y": {"anions_around": 7.111, "median_bond_angstrom": 2.317}}, "largest_force_left_ev_angstrom": 0.048, "structure_from_learned_potential": {"lattice_angstrom": [[11.065, 0.0, 0.0], [0.0, 11.065, 0.0], [0.0, 0.0, 11.065]], "sites_fractional": [["Ti", 0.9626, 0.1996, 0.6231], ["Ti", 0.7191, 0.6002, 0.6494], ["Ti", 0.7292, 0.7419, 0.918], ["Y", 0.901, 0.8822, 0.1778], ["Y", 0.7668, 0.6788, 0.3898], ["O", 0.5203, 0.5247, 0.9588], ["O", 0.3258, 0.3938, 0.9662], ["Ti", 0.4441, 0.3075, 0.0885], ["O", 0.0693, 0.7391, 0.3809], ["O", 0.3233, 0.0477, 0.6727], ["O", 0.0715, 0.0124, 0.2129], ["O", 0.5718, 0.6174, 0.3213], ["O", 0.3816, 0.961, 0.1475], ["Ti", 0.9226, 0.3516, 0.1001], ["O", 0.2898, 0.8054, 0.6705], ["O", 0.546, 0.5262, 0.6531], ["O", 0.8139, 0.6103, 0.9427], ["O", 0.8317, 0.452, 0.2113], ["Y", 0.1608, 0.9635, 0.7774], ["O", 0.2543, 0.1411, 0.0192], ["Y", 0.3094, 0.3646, 0.3302], ["O", 0.8571, 0.6826, 0.5912], ["Ti", 0.9027, 0.9995, 0.8734], ["O", 0.8061, 0.1347, 0.8817], ["Y", 0.0161, 0.6577, 0.9469], ["O", 0.1877, 0.5318, 0.3296], ["Y", 0.4713, 0.7201, 0.667], ["Y", 0.007, 0.5961, 0.2378], ["O", 0.3122, 0.7646, 0.3151], ["O", 0.6351, 0.3204, 0.7925], ["O", 0.3007, 0.9218, 0.9252], ["O", 0.4188, 0.2193, 0.2235], ["O", 0.4434, 0.2565, 0.6483], ["O", 0.794, 0.2133, 0.6553], ["O", 0.3945, 0.4632, 0.1698], ["Y", 0.7816, 0.084, 0.3621], ["Y", 0.118, 0.1185, 0.3952], ["O", 0.803, 0.4795, 0.7232], ["O", 0.3454, 0.5984, 0.7788], ["O", 0.6547, 0.7205, 0.7703], ["Y", 0.9824, 0.4956, 0.6159], ["O", 0.8392, 0.6974, 0.2112], ["O", 0.7474, 0.2803, 0.4018], ["O", 0.2518, 0.3427, 0.7398], ["Ti", 0.5438, 0.5274, 0.4708], ["Ti", 0.2066, 0.6627, 0.4208], ["Y", 0.4455, 0.4088, 0.7907], ["O", 0.4785, 0.1852, 0.9692], ["Ti", 0.2013, 0.6624, 0.7337], ["O", 0.6046, 0.099, 0.4449], ["O", 0.4865, 0.3824, 0.4345], ["Ti", 0.3867, 0.0373, 0.9985], ["O", 0.8037, 0.3507, 0.9848], ["O", 0.56, 0.9643, 0.0014], ["O", 0.7091, 0.4979, 0.4975], ["O", 0.1142, 0.1456, 0.6695], ["O", 0.4185, 0.7232, 0.0881], ["Y", 0.9567, 0.8683, 0.5369], ["Y", 0.4637, 0.0466, 0.3234], ["Y", 0.6179, 0.2624, 0.5591], ["O", 0.8367, 0.8816, 0.3792], ["O", 0.0284, 0.2452, 0.021], ["O", 0.2988, 0.0401, 0.4143], ["O", 0.981, 0.3189, 0.5071], ["O", 0.1014, 0.7746, 0.8128], ["Ti", 0.3039, 0.9407, 0.551], ["Y", 0.2401, 0.8121, 0.1092], ["Ti", 0.8738, 0.3672, 0.3642], ["O", 0.0496, 0.7614, 0.1138], ["O", 0.0856, 0.5409, 0.7966], ["O", 0.4503, 0.8693, 0.498], ["O", 0.9733, 0.3201, 0.7551], ["O", 0.9395, 0.2576, 0.2544], ["O", 0.1484, 0.6166, 0.5794], ["O", 0.3916, 0.6284, 0.4854], ["O", 0.2355, 0.266, 0.4848], ["O", 0.8444, 0.8592, 0.9532], ["O", 0.177, 0.2326, 0.2379], ["Ti", 0.3694, 0.5544, 0.0321], ["Ti", 0.4668, 0.7494, 0.3789], ["Ti", 0.7929, 0.3102, 0.8002], ["Y", 0.1324, 0.3672, 0.8906], ["O", 0.557, 0.8626, 0.2742], ["O", 0.9415, 0.0795, 0.4895], ["O", 0.2206, 0.6285, 0.0134], ["O", 0.0223, 0.4791, 0.0603], ["O", 0.9442, 0.965, 0.7215], ["O", 0.045, 0.0155, 0.9438], ["Ti", 0.1209, 0.141, 0.1142], ["Ti", 0.2825, 0.2213, 0.6355], ["O", 0.9285, 0.5267, 0.4101], ["Ti", 0.5308, 0.8403, 0.1108], ["O", 0.1389, 0.9296, 0.5428], ["Y", 0.6737, 0.1504, 0.0255], ["Y", 0.6804, 0.5129, 0.0812], ["O", 0.6165, 0.7085, 0.5267], ["O", 0.768, 0.0462, 0.1676], ["O", 0.6044, 0.3267, 0.1095], ["O", 0.646, 0.7295, 0.0574]]}, "structure_after_r2scan": {"lattice_angstrom": [[11.285, 0.141, -0.453], [0.141, 10.822, 0.39], [-0.453, 0.39, 10.863]], "sites_fractional": [["Ti", 0.9604, 0.1782, 0.6348], ["Ti", 0.7183, 0.5956, 0.6535], ["Ti", 0.7393, 0.7448, 0.9156], ["Y", 0.9229, 0.88, 0.2026], ["Y", 0.7596, 0.6827, 0.3908], ["O", 0.52, 0.4963, 0.969], ["O", 0.3162, 0.4058, 0.965], ["Ti", 0.4603, 0.3351, 0.0913], ["O", 0.0581, 0.7492, 0.3722], ["O", 0.3286, 0.0477, 0.6842], ["O", 0.0779, 0.0134, 0.2321], ["O", 0.5554, 0.6278, 0.3242], ["O", 0.3115, 0.014, 0.1457], ["Ti", 0.9458, 0.3327, 0.1085], ["O", 0.2929, 0.8048, 0.6829], ["O", 0.5497, 0.5183, 0.6624], ["O", 0.8262, 0.6083, 0.9439], ["O", 0.8475, 0.4471, 0.2039], ["Y", 0.1704, 0.9667, 0.7774], ["O", 0.2303, 0.1577, 0.9573], ["Y", 0.3068, 0.3737, 0.3155], ["O", 0.8548, 0.6746, 0.5987], ["Ti", 0.9291, 0.0044, 0.8954], ["O", 0.8168, 0.1251, 0.8985], ["Y", 0.0206, 0.6574, 0.933], ["O", 0.1819, 0.5423, 0.3272], ["Y", 0.47, 0.7126, 0.6707], ["Y", 0.9948, 0.5888, 0.2366], ["O", 0.2988, 0.7753, 0.3058], ["O", 0.6431, 0.2973, 0.8249], ["O", 0.3124, 0.9285, 0.925], ["O", 0.421, 0.2355, 0.2204], ["O", 0.4483, 0.2553, 0.6428], ["O", 0.7881, 0.214, 0.6571], ["O", 0.3895, 0.4829, 0.1587], ["Y", 0.7734, 0.0771, 0.3584], ["Y", 0.1037, 0.1404, 0.4055], ["O", 0.8093, 0.4669, 0.7339], ["O", 0.3557, 0.5904, 0.7943], ["O", 0.658, 0.7186, 0.7689], ["Y", 0.9815, 0.4881, 0.6196], ["O", 0.8326, 0.7066, 0.2143], ["O", 0.7415, 0.2799, 0.3934], ["O", 0.2581, 0.3323, 0.7394], ["Ti", 0.5389, 0.5271, 0.4763], ["Ti", 0.2009, 0.6721, 0.4161], ["Y", 0.4496, 0.386, 0.7974], ["O", 0.4659, 0.2125, 0.9672], ["Ti", 0.2025, 0.6601, 0.7393], ["O", 0.6005, 0.0911, 0.4346], ["O", 0.4843, 0.3851, 0.4271], ["Ti", 0.3672, 0.0643, 0.9928], ["O", 0.8192, 0.3416, 0.9911], ["O", 0.5377, 0.9793, 0.0256], ["O", 0.7025, 0.4949, 0.507], ["O", 0.1235, 0.1473, 0.6432], ["O", 0.4138, 0.7356, 0.0782], ["Y", 0.9712, 0.8571, 0.5502], ["Y", 0.4441, 0.0498, 0.3223], ["Y", 0.6133, 0.2483, 0.5453], ["O", 0.837, 0.8749, 0.3915], ["O", 0.0267, 0.2145, 0.03], ["O", 0.3016, 0.0799, 0.4337], ["O", 0.9722, 0.3121, 0.5153], ["O", 0.0792, 0.7802, 0.7664], ["Ti", 0.3042, 0.9512, 0.5558], ["Y", 0.2292, 0.823, 0.0954], ["Ti", 0.8696, 0.3628, 0.3692], ["O", 0.0513, 0.7441, 0.111], ["O", 0.0895, 0.5328, 0.7959], ["O", 0.4376, 0.8743, 0.4962], ["O", 0.9795, 0.2929, 0.7655], ["O", 0.9507, 0.2488, 0.2777], ["O", 0.1509, 0.6202, 0.5802], ["O", 0.3863, 0.6297, 0.4882], ["O", 0.2228, 0.3, 0.4774], ["O", 0.8568, 0.8578, 0.9364], ["O", 0.1842, 0.2334, 0.226], ["Ti", 0.3634, 0.5661, 0.9985], ["Ti", 0.4559, 0.7541, 0.3778], ["Ti", 0.7977, 0.2964, 0.8039], ["Y", 0.1388, 0.341, 0.8945], ["O", 0.5351, 0.871, 0.2685], ["O", 0.9328, 0.0709, 0.4957], ["O", 0.2209, 0.6621, 0.964], ["O", 0.0371, 0.4652, 0.0656], ["O", 0.9618, 0.0058, 0.7363], ["O", 0.0761, 0.9725, 0.9762], ["Ti", 0.1496, 0.1168, 0.1218], ["Ti", 0.2868, 0.227, 0.6253], ["O", 0.9145, 0.5277, 0.4145], ["Ti", 0.5396, 0.8263, 0.1064], ["O", 0.1429, 0.9363, 0.5311], ["Y", 0.668, 0.1526, 0.0162], ["Y", 0.701, 0.4906, 0.0603], ["O", 0.609, 0.709, 0.5279], ["O", 0.7806, 0.0376, 0.1648], ["O", 0.6226, 0.313, 0.1231], ["O", 0.6449, 0.7199, 0.0409]]}, "run_times": ["r²SCAN and HSE06 on the channel's crystal in our DFT code (4 atoms): 11 s on 16 vCPUs (Intel Xeon).", "melt, quench and vibrations of the glass with PET-MAD, 6 runs (99 atoms): 2,020 to 2,360 s each on 4 vCPUs (AMD EPYC).", "r²SCAN relaxation of the glass in our DFT code, 6 runs (99 atoms): 101 to 805 s each on 16 vCPUs (AMD EPYC, Intel Xeon).", "levels of the glass in our DFT code, once with HSE06 and twice with dielectric-dependent PBE0, 6 runs (99 atoms): 215 to 1,195 s each on 16 vCPUs (AMD EPYC, Intel Xeon).", "melt and quench of the insulator on the channel with PET-MAD, 10 runs (287 atoms): 691 to 1,631 s each on 16 vCPUs (AMD EPYC, Intel Xeon).", "r²SCAN relaxation of the stack in our DFT code, 10 runs (377 atoms): 365 to 616 s each on 16 vCPUs (AMD EPYC, Intel Xeon)."]}